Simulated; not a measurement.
{"formula": "MnV5(PO4)6", "space_group": "P1", "property": "Bader charges", "method": {"name": "r²SCAN+U (U = 1.7 eV on Mn and 1 eV on V), with Bader's analysis of the density", "program": "our DFT code", "known_error": "In our tests on over 100 crystals, our DFT code's and VASP's mean charges of an element differed by 0.01 e in the median, and by about 0.3 e at most, in perchlorates, where our DFT code's match a calculation with all the electrons."}, "notes": ["Sites are numbered by element in the order of the structure's list, and are given only where an element's atoms differ by 0.05 e or more.", "A Bader charge is not an oxidation state: in a salt it's usually smaller, and in an alloy it also counts how the atoms share the space.", "Our own script averages the atoms' charges, and gives any maximum of the density on a bond between two like atoms of a non-metal or metalloid to those atoms.", "The remaining notes are on the crystal's structure and ground state.", "In our tests on oxides, the gap in r²SCAN with a U missed measured ones by 0.5 eV on average, and was about as often too wide as too narrow.", "r²SCAN+U can choose the wrong magnetic order, or give one to a crystal that really has none.", "With a U, an order of the d orbitals can distort a crystal far more than it really does."], "caution": "The crystal's structure or ground state is in some doubt; see the notes after the results.", "values": {"mean_charges_e": {"Mn": 1.65, "V": 2.1, "P": 3.9, "O": -1.48}, "charges_of_unlike_sites_e": {"V1": 2.19, "V2": 1.86, "V3": 2.29, "V4": 2.07, "V5": 2.07, "O1": -1.54, "O2": -1.47, "O3": -1.5, "O4": -1.48, "O5": -1.54, "O6": -1.46, "O7": -1.47, "O8": -1.46, "O9": -1.42, "O10": -1.46, "O11": -1.48, "O12": -1.49, "O13": -1.43, "O14": -1.47, "O15": -1.48, "O16": -1.49, "O17": -1.4, "O18": -1.5, "O19": -1.48, "O20": -1.54, "O21": -1.51, "O22": -1.51, "O23": -1.48, "O24": -1.46}, "mean_basin_volumes_Å3": {"Mn": 9.7, "V": 8.3, "P": 2.8, "O": 14.9}}, "structure": {"cell": {"a": 8.341, "b": 8.349, "c": 8.448, "alpha": 61.4, "beta": 61.53, "gamma": 61.85}, "sites": [["Mn", "1a", 0, 0, 0], ["V", "1a", 0.208, 0.207, 0.2075], ["V", "1a", 0.3523, 0.3547, 0.3525], ["V", "1a", 0.4996, 0.4989, 0.4961], ["V", "1a", 0.7095, 0.7117, 0.7105], ["V", "1a", 0.8539, 0.8537, 0.8515], ["P", "1a", 0.103, 0.4026, 0.8012], ["P", "1a", 0.3086, 0.8978, 0.5976], ["P", "1a", 0.4033, 0.803, 0.1017], ["P", "1a", 0.5991, 0.3077, 0.8949], ["P", "1a", 0.8006, 0.1027, 0.4004], ["P", "1a", 0.8996, 0.6, 0.3063], ["O", "1a", 0.0347, 0.2568, 0.8194], ["O", "1a", 0.1015, 0.441, 0.287], ["O", "1a", 0.109, 0.8971, 0.7487], ["O", "1a", 0.1692, 0.3503, 0.9639], ["O", "1a", 0.2581, 0.823, 0.0333], ["O", "1a", 0.2638, 0.4307, 0.6013], ["O", "1a", 0.2891, 0.1008, 0.4416], ["O", "1a", 0.3496, 0.9657, 0.1708], ["O", "1a", 0.3678, 0.7433, 0.5137], ["O", "1a", 0.4283, 0.6021, 0.2623], ["O", "1a", 0.4419, 0.2872, 0.0953], ["O", "1a", 0.4614, 0.8603, 0.6697], ["O", "1a", 0.5174, 0.3661, 0.7398], ["O", "1a", 0.6001, 0.2626, 0.4282], ["O", "1a", 0.6064, 0.7957, 0.9477], ["O", "1a", 0.6692, 0.4628, 0.86], ["O", "1a", 0.7428, 0.5152, 0.3633], ["O", "1a", 0.7505, 0.108, 0.8978], ["O", "1a", 0.7926, 0.9458, 0.6007], ["O", "1a", 0.8214, 0.0371, 0.2542], ["O", "1a", 0.8614, 0.6664, 0.461], ["O", "1a", 0.9013, 0.7508, 0.1087], ["O", "1a", 0.9475, 0.6058, 0.7909], ["O", "1a", 0.9646, 0.1717, 0.35]], "relaxed_in": "r²SCAN+U (U = 1.7 eV on Mn and 1 eV on V)", "starting_structure": "a calculated one from the Alexandria database"}, "ground_state": {"method": "r²SCAN+U", "program": "our DFT code", "energy_above_hull_meV_per_atom": 65, "magnetic_order": "ferrimagnetic", "kind_of_order_is_decided_in_this_method": false}, "notes_on_the_results": {"notes": ["The remaining notes are on the crystal's structure and ground state.", "The crystal's relaxation began in space group R3 with 36 atoms in the primitive cell, and didn't keep that symmetry.", "The magnetic order is undecided, since the lowest states are too close to rank with confidence."]}, "run_times": {"this_property": ["Our DFT code, r²SCAN+U single point with Bader charges (36 atoms, 5×5×5 k-mesh, spin-polarised): 5.2 min on 16 vCPUs (AMD EPYC)."]}}